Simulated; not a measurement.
{"formula": "La2Cu4Ga3Si", "space_group": "P-4m2", "property": "plasma frequency and Fermi velocity", "method": {"name": "r²SCAN", "program": "The DFT code and BoltzTraP2 26.3.1", "known_error": "In our tests on 28 metals, its plasma frequencies missed the measured ones by 13% in the median and were mostly too high, most of all in the magnets Fe and FeSn, at 1.7 and 2.6 times the measured."}, "notes": ["BoltzTraP2 interpolated the bands from 288 irreducible k-points. The sums over the Fermi surface are at 300 K, without spin–orbit coupling. The plasma frequency is Drude's, unscreened. All electrons are taken to have one mean free path λ, which isn't calculated. Correlations that make electrons heavier are left out."], "values": {"plasma_frequency_eV": 4.41, "rms_fermi_velocity_1e5_m_per_s": 5.28, "resistivity_times_mean_free_path_1e-16_ohm_m2": 14.3, "lowest_plasma_frequency_eV": 3.24, "highest_plasma_frequency_eV": 4.88, "resistivity_times_mean_free_path_along_best_axis_1e-16_ohm_m2": 11.8, "resistivity_times_mean_free_path_along_worst_axis_1e-16_ohm_m2": 25.1}, "structure": {"cell": {"a": 4.249, "c": 9.973}, "sites": [["La", "2g", 0, 0.5, 0.2504], ["Cu", "1a", 0, 0, 0], ["Cu", "1b", 0.5, 0.5, 0], ["Cu", "2g", 0, 0.5, 0.6232], ["Ga", "1c", 0.5, 0.5, 0.5], ["Ga", "2g", 0, 0.5, 0.8739], ["Si", "1d", 0, 0, 0.5]], "relaxed_in": "r²SCAN", "starting_structure": "a calculated one from the Alexandria database"}, "ground_state": {"method": "r²SCAN", "program": "dft", "energy_above_hull_meV_per_atom": 50, "magnetic_order": "none"}, "notes_on_the_results": {"notes": ["The plasma frequency is 4.88 eV in the ab plane and 3.24 along c, with a root mean square of 4.41. On their own k-mesh, these sums have 0.48 states per eV and atom at the Fermi level.", "The resistivity times λ is 11.8 × 10⁻¹⁶ Ω m² in the ab plane and 25.1 along c, with a harmonic mean of 14.3."]}, "run_times": {"this_property": ["r²SCAN single point with band energies (10 atoms, 256 k-points, bands at 50 k-points): 19 s on 4 vCPUs (AMD EPYC).", "r²SCAN single point with band energies, 4 runs (10 atoms, 256 k-points): from 15 s (bands at 126 k-points) to 28 s (bands at 320 k-points) on 16 vCPUs (AMD EPYC), summing to 94 s.", "BoltzTraP2, band interpolation and Boltzmann transport, 3 runs (10 atoms): from 5 s (6 bands, 50 irreducible k-points) to 7 s (7 bands, 288 irreducible k-points) on 4 vCPUs (AMD EPYC), summing to 17 s.", "Together these used 27 vCPU-minutes."]}}